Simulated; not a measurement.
{"formula": "Er2Co3Ge5", "space_group": "C2/c", "property": "magnetic ground state among collinear orders", "method": {"name": "r²SCAN", "program": "our DFT code", "known_error": "On metals of V to Ni other than oxides and halides in our tests, it told rightly whether a magnet has a net moment or is an antiferromagnet in 82 of 96, made strong magnets' net moments 14% too large on average, and gave moments to 13 of 22 that have no magnetic order. Its competing phases and elements may have used any of our builds. Put on one zero, their energies agreed within 0.13 meV per atom in nine of ten, but about one magnetic run in fifty ended in another state."}, "notes": ["The moments are spins alone, and a site's is that within a sphere whose radius is about 0.4 of its atom's shortest bond.", "A label such as Co1 counts that element's sites, in the structure's order.", "Moments that are too large can reverse the polarisation's sign, as they do in iron.", "Er is calculated as trivalent, with its 4f electrons held in the core, so their moment and levels are left out. Its PAW file is pslibrary's, regenerated with an added f projector that was set by agreement with VASP.", "In our tests r²SCAN made most magnetic metals' net moments too large, a few by over half. A weak moment can be several times too large, and even a large one may not be real."], "caution": "Some of these results are doubtful; see the notes after them.", "structure": {"cell": {"a": 10.909, "b": 11.677, "c": 5.69, "beta": 119.4}, "sites": [["Er", "8f", 0.2335, 0.139, 0.2325], ["Co", "4e", 0, 0.5044, 0.25], ["Co", "8f", 0.0984, 0.1403, 0.6208], ["Ge", "4e", 0, 0.0095, 0.25], ["Ge", "4e", 0, 0.2705, 0.25], ["Ge", "4e", 0, 0.7157, 0.25], ["Ge", "8f", 0.1688, 0.4073, 0.1734]], "relaxed_in": "r²SCAN", "starting_structure": "a calculated one from the Materials Project"}, "values": {"magnetic_order_without_4f_moments": "ferromagnetic", "kind_of_order_is_decided_in_this_method": false, "net_moment_without_4f_moments_μB_per_formula_unit": 1.28, "magnetisation_without_4f_moments_T": 0.094, "site_moments_without_4f_moments_μB": {"Co1": 0.89, "Co2": 0.29}, "spin_polarisation_at_fermi_level_percent_without_4f_moments": -8, "list_of_orders": [{"order": "parallel spins", "energy_meV_per_magnetic_atom": 0}, {"order": "spins opposed in none of the Co1–Co1 pairs at 2.85 Å and all at 7.45 Å", "energy_meV_per_magnetic_atom": 4.2}, {"order": "spins opposed in none of the Co1–Co1 pairs at 2.85 Å and half at 7.45 Å", "energy_meV_per_magnetic_atom": 8.6}, {"order": "spins opposed in half of the Co1–Co1 pairs at 2.85 Å and none at 7.45 Å", "energy_meV_per_magnetic_atom": 46}, {"order": "spins opposed in all of the Co1–Co1 pairs at 2.85 Å and none at 7.45 Å", "energy_meV_per_magnetic_atom": 88}]}, "ground_state": {"method": "r²SCAN", "program": "our DFT code", "energy_above_hull_meV_per_atom": 0}, "notes_on_the_results": {"notes": ["By their coarse meshes of k-points, the list's energies can be several meV off.", "The polarisation is averaged over about 0.1 eV, and is negative since it favours the minority spin.", "The magnetic order is undecided, since the lowest states are too close to rank with confidence. One of them has opposed spins and no net moment, and the values are for another.", "This is the lowest state found from ten collinear starts. The list's distances and energies, per magnetic atom, are from rougher runs with fewer k-points, on the structure relaxed from parallel spins. With the two compared states relaxed and with the full k-points, the best other state lies 3.3 meV per magnetic atom higher. The list leaves out further states, from +49 up. The atoms that count as magnetic here are 1/3 of the Co."]}}